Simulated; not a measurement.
{"formula": "Cu6TiMoSe8", "space_group": "P-42m", "property": "lattice thermal conductivity", "of": {"temperature_K": 600}, "method": {"name": "the phonons' Boltzmann equation with three-phonon, four-phonon and isotope scattering but none by electrons, and wave-like tunnelling between branches, on forces from r²SCAN", "program": "The DFT code, phono3py 4.13 and FourPhonon 1.3, with our own scripts for the force constants", "known_error": "In our test on six metals, against the lattice's part in published calculations that have the electrons' scattering, three came within 15% and three were about 2 to 4 times too high, and four carbides and nitrides that we checked for their high values were 4 to 9 times too high."}, "notes": ["The crystal is taken as perfectly ordered, and any mixing of its elements on one kind of site, as in a solid solution, would usually lower the conductivity, and greatly if their masses differ widely.", "The conductivity is a mean over directions, for the perfect lattice as it is at 0 K, whether or not that survives to this temperature.", "The force constants were fitted to the forces in 86 randomly displaced supercells, without the long-range forces of Born charges, which need a gap.", "In r²SCAN the crystal has no gap, or one of under 0.1 eV. Heat that electrons carry, which is most of a good metal's, is left out, and so is their scattering of phonons. In our test, InAs, InSb and black phosphorus, whose calculated gaps are under 0.1 eV, came within 13% of their measured conductivities. Cu, TiC and θ-TaN came within 15% of the lattice's part in published calculations that have that scattering, but W was 4 times as high. Al was about 2 to 3.5 times as high as published even without it. TiN, HfN, TaC and NbC, which were checked for their high values, were 4 to 9 times as high as published lattice parts.", "The strongest bonds set the cubic forces' share, which says little of a loosely held atom.", "The carriers' medians are weighted by the heat that each mode carries, and that of the free path needn't be the product of the other two. These medians follow whichever modes still carry the heat, so more scattering can raise them.", "Branches are counted from the lowest at each wavevector.", "The phonons' mesh has 405 wavevectors, and a listed mode's share of the heat is that of all its equivalent wavevectors together. The modes nearest Γ also stand for the longer waves that the mesh misses, so their shares, and those of the lowest frequencies, depend on the mesh. The four-phonon rates are sampled at random, so the lifetime and share of a mode that is scattered mostly that way can be far off.", "Tunnelling between branches is in the conductivity, and is left out of the shares of the heat and of the medians.", "An element's sites are numbered in the order in which the structure lists them.", "The heat capacity and the diffusivity too are the vibrations' alone.", "The supercells' electrons are smeared by 0.2 eV, which weakens any anomaly that comes from the Fermi surface.", "Wavevectors q are in the reciprocal axes of the conventional cell.", "The remaining notes are on the crystal's structure and ground state.", "r²SCAN puts Cu's and Ag's filled d levels too high, so such a compound's gap is typically 0.6 to 1.1 eV too narrow, and can close."], "caution": "Some of these results are doubtful; see the notes after them.", "structure": {"cell": {"a": 5.605, "c": 11.167}, "sites": [["Cu", "2e", 0.5, 0, 0], ["Cu", "2f", 0.5, 0, 0.5], ["Cu", "2g", 0, 0, 0.2494], ["Ti", "1a", 0, 0, 0], ["Mo", "1c", 0, 0, 0.5], ["Se", "4n", 0.2461, 0.2461, 0.3748], ["Se", "4n", 0.2499, 0.2499, 0.8746]], "relaxed_in": "r²SCAN", "starting_structure": "a calculated one, made by putting other elements into a structure from the Materials Project or the Crystallography Open Database and relaxing it with the learned potential PET-OMat"}, "values": {"conductivity_W_per_m_K": 2.4, "conductivity_by_axis_W_per_m_K": {"a": 2.4, "b": 2.4, "c": 2.5}, "isotopically_pure_conductivity_W_per_m_K": 2.4, "conductivity_in_100_nm_grains_W_per_m_K": 1.6, "frequency_below_which_heat_is_carried_in_100_nm_grains_cm-1": {"50%": 41, "90%": 74}, "percent_of_heat_by_the_lowest_three_branches_in_100_nm_grains": 59, "lattice_thermal_diffusivity_mm2_per_s": 1.3, "isochoric_heat_capacity_MJ_per_m3_K": 1.86, "heat_carriers": {"median_free_path_nm": 43, "median_speed_km_per_s": 1.8, "median_lifetime_ps": 20, "percent_of_heat_capacity_that_carries_half_the_heat": 0.69}, "frequency_below_which_heat_is_carried_cm-1": {"50%": 31, "90%": 65}, "percent_of_heat_by_frequency_cm-1": {"0 to 20": 13, "20 to 30": 31, "30 to 40": 19, "40 to 50": 15, "50 to 60": 9, "60 to 70": 5, "70 to 80": 3, "over 80": 5}, "percent_of_heat_by_branch": {"1": 25, "2": 24, "3": 22, "4": 8, "5": 10, "6": 3, "7 to 48": 9}, "modes_that_carry_the_most_heat": [{"branch": 3, "at": "q = (1/9, 0, 0)", "equivalent_wavevectors": 4, "frequency_cm-1": 24, "speed_km_per_s": 3.6, "lifetime_ps": 47, "percent_of_heat": 5.9}, {"branch": 1, "at": "q = (1/9, 0, 1/5)", "equivalent_wavevectors": 8, "frequency_cm-1": 17, "speed_km_per_s": 1.9, "lifetime_ps": 75, "percent_of_heat": 4.3}, {"branch": 2, "at": "q = (1/9, 0, 1/5)", "equivalent_wavevectors": 8, "frequency_cm-1": 20, "speed_km_per_s": 2.2, "lifetime_ps": 52, "percent_of_heat": 4.1}, {"branch": 3, "at": "q = (1/9, 0, 1/5)", "equivalent_wavevectors": 8, "frequency_cm-1": 30, "speed_km_per_s": 3.2, "lifetime_ps": 24, "percent_of_heat": 4.0}, {"branch": 3, "at": "q = (0, 0, 1/5)", "equivalent_wavevectors": 2, "frequency_cm-1": 23, "speed_km_per_s": 3.7, "lifetime_ps": 67, "percent_of_heat": 3.9}, {"branch": 2, "at": "q = (1/9, 1/9, 1/5)", "equivalent_wavevectors": 8, "frequency_cm-1": 24, "speed_km_per_s": 2.0, "lifetime_ps": 41, "percent_of_heat": 2.5}, {"branch": 1, "at": "q = (1/9, 1/9, 1/5)", "equivalent_wavevectors": 8, "frequency_cm-1": 23, "speed_km_per_s": 2.0, "lifetime_ps": 43, "percent_of_heat": 2.5}, {"branch": 2, "at": "q = (1/9, 0, 0)", "equivalent_wavevectors": 4, "frequency_cm-1": 13, "speed_km_per_s": 1.8, "lifetime_ps": 72, "percent_of_heat": 2.4}], "heat_capacity_weighted_anharmonic_linewidth_percent_of_frequency": 4.0, "that_linewidth_without_four_phonon_scattering_percent": 1.6, "cubic_forces_at_classical_thermal_displacements_percent_of_harmonic": 28, "four_phonon_percent_of_heat_carrying_phonons_scattering": 16, "tunnelling_percent_of_conductivity": 5}, "ground_state": {"method": "r²SCAN", "program": "dft", "energy_above_hull_meV_per_atom": 0, "magnetic_order": "none"}, "notes_on_the_results": {"notes": ["The conductivity would be 22% higher without four-phonon scattering, and 1% lower in the relaxation-time approximation.", "Our own correction for the longest sound waves, which phono3py's mesh samples poorly, gives 15% of the conductivity.", "The grains' walls are taken to scatter every phonon. The conductivity in grains includes 0.12 W/(m K) of tunnelling, which was calculated again with the walls' scattering added to the modes' widths.", "Tunnelling isn't calculated again for the mean values without four-phonon scattering and with one isotope of each element, but is held at 0.11 W/(m K).", "By the fitted force constants, the lowest optical mode at Γ is 39 cm⁻¹, moving the atoms mostly perpendicular to c, with 54% of its kinetic energy on Se (29% on Se2 and 25% on Se1) and 35% on Cu (19% on Cu1 and 16% on Cu2); and the lowest mode of the waves that double the cell, at Z, is 25 cm⁻¹, moving the atoms mostly perpendicular to c, with 53% of its kinetic energy on Se (48% on Se1), 33% on Cu (23% on Cu2) and 15% on Mo. Under 40 cm⁻¹ the fit can be off by tens of cm⁻¹, and can hide a weak instability. A mode can be low because its atoms are heavy, so these shares needn't show which atom is held most loosely.", "At 600 K its phonons are strongly damped. Heat then also shifts their frequencies, which is left out, and can change the value by a third or more.", "A separate calculation of its harmonic spectrum, by frozen waves, found no imaginary mode at its own wavevectors."]}, "run_times": {"this_property": ["Drawing of randomly displaced supercells: 1 s on 4 vCPUs (AMD EPYC).", "r²SCAN single point, 90 runs: from 24 s (48 atoms, 18 k-points) to 5.7 min (80 atoms, 3×3×3 k-mesh) on 16 vCPUs, summing to 2.2 h.", "phono3py and FourPhonon, phonon Boltzmann transport with three-phonon scattering and randomly sampled four-phonon processes, after a fit of force constants to given forces (16 atoms, 405 three-phonon q-points): 2.4 min on 16 vCPUs (Intel Xeon).", "Together these used 36 vCPU-hours."]}}